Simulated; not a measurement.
{"formula": "Li5TaO5", "space_group": "C2/m", "property": "point defect", "of": {"defect": "O vacancy", "site": ["O", "4i", 0.1569, 0, 0.8177]}, "method": {"name": "DD-RSH-CAM supercell at one k-point, with the atoms held where r²SCAN left them after a search in PBEsol, and corrected for its size", "program": "VASP 6.6.1, with our DFT code for the band gap and the permittivities, and pydefect 0.10.1 for the correction", "known_error": "Seven anion vacancies' levels were 0.2 eV from measured ones on average."}, "notes": ["Charges from +2 to −2 were calculated, in a supercell of 88 atoms whose images lie 9.7 Å apart. There, at one mean-value k-point, away from Γ, VASP relaxed twelve defect structures with PBEsol, and then, with r²SCAN, the best at each charge that the defect held. A relaxation stops, often at its first step in the second functional, once it is predicted to gain under 4 meV more in the first or 8 meV in the second, and that gain is counted. One that runs out of steps may have up to 50 meV left. The size correction (after Kumagai and Oba) uses a static permittivity of 12 to 33 by axis. Of three sites it is on the one that is lowest at a charge of +2, by 0.67 and 0.79 eV in PBEsol. Its other charges were started only there, and on another site its levels may differ.", "The remaining notes are on the crystal's structure and ground state.", "In a wide-gap oxide of Ti, V, Nb, Ta, Mo or W, the gap in r²SCAN is typically 0 to 15% below the measured edge of absorption, by our tests."], "caution": "Some of these results are doubtful; see the notes after them.", "values": {"stable_charges": null, "transition_levels": null}, "structure": {"cell": {"a": 9.709, "b": 3.993, "c": 5.794, "beta": 108.64}, "sites": [["Li", "2a", 0, 0, 0], ["Li", "4i", 0.2856, 0, 0.1535], ["Li", "4i", 0.3081, 0, 0.6393], ["Ta", "2c", 0, 0, 0.5], ["O", "2d", 0, 0.5, 0.5], ["O", "4i", 0.1459, 0, 0.3265], ["O", "4i", 0.1569, 0, 0.8177]], "relaxed_in": "r²SCAN", "starting_structure": "a calculated one from the Materials Project"}, "ground_state": {"method": "r²SCAN", "program": "our DFT code", "energy_above_hull_meV_per_atom": 4, "magnetic_order": "none"}, "notes_on_the_results": {"notes": ["VASP then ran DD-RSH-CAM on five of the defect's structures and on the perfect cell, with the atoms held. Those are the states that were stable in r²SCAN or might become so, and the hybrid hasn't tested any other charge. The valence-band top is the perfect cell's highest level, moved by r²SCAN's step from its k-point to the true top, and the gap of 7.3 eV is DD-RSH-CAM's by our DFT code. These values leave out spin–orbit coupling, which narrows the ground state's gap by 0.05 eV. DD-RSH-CAM's share of exact exchange falls from 100% at short range to 30% at long range, which is the inverse of the crystal's electronic permittivity, and is half way between at 0.4 Å. Where a band edge is made of d levels whose shell isn't full, DD-RSH-CAM's gap can be far too wide: by 1 to 3 eV in the monoxides from MnO to NiO (Liu et al., 2020, J. Phys.: Condens. Matter 32, 015502). In our tests it is 0.7 eV too wide in TiO₂, whose shell is empty, and in LiCoO₂, whose cobalt has no moment, it is 6.5 eV where HSE06 gives 4.2.", "Its levels in DD-RSH-CAM aren't settled, since at a charge of −2 a carrier has a wide orbital, which in so small a cell gains up to 0.6 eV too much by exchange with itself.", "Counting from the valence-band top, the study from r²SCAN's energies, in HSE06's gap of 5.4 eV, has (+2/+1) at 3.75 eV; (+1/0) at 4.48 eV; (0/−1) at 4.96 eV. That puts (+2/+1) 1.61 eV, (+1/0) 0.89 eV and (0/−1) 0.41 eV below HSE06's conduction-band bottom.", "These further numbers aren't settled. By DD-RSH-CAM's own states, at +2, +1, 0, −1 and −2, (+2/+1) lies 2.23 eV below the conduction-band bottom, (+1/0) lies 1.56 eV below the conduction-band bottom, (0/−1) lies 1.10 eV below the conduction-band bottom and (−1/−2) lies 0.04 eV below the conduction-band bottom. The energy of so spread an electron depends on the cell. At its one k-point, the perfect crystal's lowest empty level lies 0.00 eV above the conduction-band bottom, and the electron gains up to 0.55 eV by exchange with itself.", "The remaining notes are on the crystal's structure and ground state.", "Learned potentials relaxed some other structures of this formula and put them higher, and DFT didn't calculate them, so one may still be lower."]}, "run_times": {"this_property": ["Our DFT code, r²SCAN DFPT permittivity and Born charges with their ground state (11 atoms, 100 k-points, further k-points of its own for the field's response): 9 s on 16 vCPUs (AMD EPYC).", "Our DFT code, RPA@r²SCAN dielectric matrix at one q-point with its ground state (11 atoms, 6 k-points, 955 empty bands, 150 eV screening cutoff): 10 s on 16 vCPUs (AMD EPYC).", "Our DFT code, DD-RSH-CAM single point (11 atoms, 50 k-points): 19 s on 16 vCPUs (AMD EPYC).", "Our DFT code, DD-RSH-CAM's screened stand-in single point with band energies (11 atoms, 50 k-points, bands at 5 k-points): 40 s on 16 vCPUs (AMD EPYC).", "Our DFT code, r²SCAN single point (11 atoms, 100 k-points): 6 s on 4 vCPUs (AMD EPYC).", "Our DFT code, HSE06 single point with band energies (11 atoms, 50 k-points, bands at 5 k-points): 25 s on 16 vCPUs (AMD EPYC).", "Our DFT code, r²SCAN single point with band energies (11 atoms, 240 k-points, bands at 4 k-points): 8 s on 4 vCPUs (AMD EPYC).", "Our DFT code, r²SCAN DFPT Γ-point phonons, permittivity and Born charges with their ground state (11 atoms, 100 k-points, further k-points of its own for the field's response): 19 s on 16 vCPUs (AMD EPYC).", "pydefect, finite-size charge corrections, 18 runs: 2 to 4 s each on 4 vCPUs, summing to 51 s.", "Its runs, timed or not, include those on the perfect crystal, and the semilocal search for the defect's structures."]}}